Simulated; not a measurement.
{"title": "On fluorinated α-Al₂O₃(0001), with 15.3 F per nm², one Al atom takes 2 CH₃COO in exchange for the surface's halide", "sort": "ligand exchange", "process": "A model of a step in thermal atomic layer etching. Materials and reagents are varied systematically, so this pair needn't be a known or workable etch.", "surface": "fluorinated α-Al₂O₃(0001), with 15.3 F per nm². The reacting atom is one of the top Al atoms, chosen for its bonds to F. It starts with 3 O and 3 F as neighbours, of which no F is terminal.", "notation": "Each energy is that of its equation's right side less the left, so it's negative where energy is released. What isn't in square brackets is a gas.", "series": [{"series": "On fluorides and fluorinated surfaces, a metal atom takes 2 CH₃COO in exchange for the surface's halide", "what_changes": "the surface", "here": "fluorinated α-Al₂O₃(0001), with 15.3 F per nm²"}, {"series": "On fluorinated α-Al₂O₃(0001), with 15.3 F per nm², one Al atom takes 2 of an anionic ligand in exchange for the surface's halide", "what_changes": "the ligand", "here": "CH₃COO"}, {"series": "On fluorinated α-Al₂O₃(0001), with 15.3 F per nm², one Al atom takes one CH₃COO after another", "what_changes": "their number", "here": 2}], "method": {"slab": "The slab was cut from the bulk crystal, with 4 Al–O₃–Al layers, of which the lowest is held. Each outer Al and its three O were replaced by three F. Its back has the same ending, which is held too. For this record DFT relaxed all but the 28 held atoms of the slab's 126 (Al₄₂O₄₂F₄₂), in a periodic cell of 12.58 by 12.58 Å at 120° (1.37 nm²) that is 25 Å high.", "dft": "Plane-wave PAW DFT in our DFT code, with a cutoff of 570 eV (around which the plane waves fade out), the Γ point alone, Gaussian smearing of 0.02 eV and a dipole correction. Each gas is one molecule in a box, at the same cutoff. Structures were converged on r²SCAN+rVV10's own forces, to 0.03 eV/Å unless a doubt says otherwise, by our optimiser, in which a learned potential only chooses the next point. Each energy is then a single point with a search for lower electronic states, magnetic ones included. The values in HSE06-D3(BJ), rev-vdW-DF2, RPBE and ωB97M-V are such single points on r²SCAN+rVV10's structures, and not those methods' own minima or saddles. RPBE has no dispersion term, so can put a state that dispersion binds, as it does a large adsorbed molecule, far too high.", "search": "Each changed surface was searched with the potential PET-MAD-S 1.6, learned from r²SCAN without spin, with D3(BJ) added, in 144 to 480 relaxations from random starts, short hot dynamics, ligands placed anew and hops of anions. Only forms in which every ligand is whole and bonded to the reacting atom, and no other metal atom has moved by over 1.6 Å, were counted. Those counts include a deeper search, from new starts and with more moves of anions, for the surface with 2 CH₃COO on its Al atom and 2 F fewer and the surface without its Al atom and 3 F. For the surface with 2 CH₃COO on its Al atom and 2 F fewer, DFT also relaxed a form that was found from another start. The vacancy was also searched without the limit on moves, which gained 0.1 eV at most. Molecules' shapes and spins were searched with the learned potential OrbMol-v2. DFT relaxed the lowest one or few of each, and its own lowest is given. A lower form may exist."}, "known_errors": ["This sort missed our check against the temperatures at which chlorosilanes and TiCl₄ begin to etch fluoride powders, which tests only an order. Over 17 cases, the energy of an atom's whole removal from one flat face in r²SCAN+rVV10 put 28 of 38 like pairs (74%) in the measured order, where the mark was 75% and chance gives 50%. Those cases rest on seven slabs, and no other ligand or sort of surface was tested.", "A search with twice the effort and another seed led DFT to a form of one of the changed surfaces over 0.1 eV lower in 11 of 46 repeated cases (by up to 1.33 eV). Those repeats were made without any deeper search. On halides, slabs with 1.5 to 2.1 times the atoms changed 12 cases' energies by 0.076 eV on average (2.1% of their mean size), and by at most 0.22. VASP, on the same structures and where it found the same total moments, changed 26 cases' energies by 0.035 eV on average (1.3% of their mean size), and by at most 0.18. A finer k-mesh changed 24 cases' energies by 0.007 eV on average (0.2% of their mean size), and by at most 0.08.", "With two or more ligands on the atom, one search alone can miss a far lower form. ", "Molecules and crystals passed our check of the changes between like cases, against measured or tabulated enthalpies, which include the vibrations that these energies lack. r²SCAN+rVV10's mean errors, with their shares of the enthalpies' mean size, were 0.17 eV (5%) for 19 sublimations of halides, 0.10 eV (9%) for 13 gaseous dimers and adducts, 0.31 eV (33%) for 9 gas reactions that each exchange two to four F for Cl (half of it from InF₃ alone) and 0.33 eV (35%) for 4 reactions that form gaseous acetylacetonates. In the first two groups its values mostly lie above the enthalpies. On r²SCAN+rVV10's structures the four shares were 4, 8, 50 and 52% in HSE06-D3(BJ); 11, 10, 39 and 46% in rev-vdW-DF2; 43, 42, 41 and 53% in RPBE; 4, 5, 35 and 24% in ωB97M-V.", "Energies are electronic ones, extrapolated to no smearing, with no zero-point, thermal or entropy terms and no spin–orbit coupling. They hold for this slab and coverage, and the slab's size wasn't varied for this case.", "These are differences between minima. No barrier was calculated, nor any decomposition of the ligands, and each gas is the one written molecule, though some would condense or form larger ones."], "doubts": ["Its metal atoms are sixfold, under a closed layer of bridging F, so it's probably far less reactive than a rough fluorinated surface."], "values": [{"quantity": "energy to take up the last ligand from its acid", "definition": "[the surface with 1 CH₃COO on its Al atom and 1 F fewer] + CH₃COOH → [the surface with 2 CH₃COO on its Al atom and 2 F fewer] + HF", "eV": {"r²SCAN+rVV10": 0.62, "HSE06-D3(BJ)": 0.7, "rev-vdW-DF2": 0.54, "RPBE": 1.06, "ωB97M-V": 0.51}, "agreement": "The 4 methods with dispersion agree on the sign, and span 0.19 eV, or 31% of r²SCAN+rVV10's value. RPBE, without dispersion, has the same sign as r²SCAN+rVV10."}, {"quantity": "energy for the atom to leave with its ligands", "definition": "[the surface with 2 CH₃COO on its Al atom and 2 F fewer] → [the surface without its Al atom and 3 F] + AlF(CH₃COO)₂", "eV": {"r²SCAN+rVV10": 3.1, "HSE06-D3(BJ)": 2.86, "rev-vdW-DF2": 2.5, "RPBE": 0.12, "ωB97M-V": 3.16}, "agreement": "The 4 methods with dispersion agree on the sign, and span 0.66 eV, or 21% of r²SCAN+rVV10's value. RPBE, without dispersion, has the same sign as r²SCAN+rVV10."}, {"quantity": "energy for the atom to leave as its plain halide", "definition": "[the starting surface] → [the surface without its Al atom and 3 F] + AlF₃", "eV": {"r²SCAN+rVV10": 4.86, "HSE06-D3(BJ)": 4.6, "rev-vdW-DF2": 4.01, "RPBE": 2.45, "ωB97M-V": 4.67}, "agreement": "The 4 methods with dispersion agree on the sign, and span 0.85 eV, or 17% of r²SCAN+rVV10's value. RPBE, without dispersion, has the same sign as r²SCAN+rVV10."}, {"quantity": "energy of the whole removal from this site", "definition": "[the starting surface] + 2 CH₃COOH → [the surface without its Al atom and 3 F] + AlF(CH₃COO)₂ + 2 HF", "eV": {"r²SCAN+rVV10": 4.41, "HSE06-D3(BJ)": 4.16, "rev-vdW-DF2": 3.71, "RPBE": 2.36, "ωB97M-V": 4.24}, "agreement": "The 4 methods with dispersion agree on the sign, and span 0.70 eV, or 16% of r²SCAN+rVV10's value. RPBE, without dispersion, has the same sign as r²SCAN+rVV10."}], "notes": ["With 2 CH₃COO, the Al atom has moved 1.6 Å from its site, and is already partly removed."], "states": {"about": "All of these are r²SCAN+rVV10's, unless a key names another method. An atom's number is its place in the cell, and a bonded neighbour is any atom within about 1.3 times the sum of the covalent radii. A slab's gap and edges are those of the whole thin slab at its k-points, surface states and underside included, so they aren't the material's own. Where a molecule has no bound empty level, its LUMO is a state of its box. The dipole is the whole cell's, and is positive where its positive end is on top. Numbers differ from state to state. Positions are those of the reacting atom, its ligands and their bonded neighbours, or of the atoms around a vacancy, with the vacuum along +z.", "each": [{"state": "the starting surface", "formula": "Al₄₂O₄₂F₄₂", "bonded_neighbours_Å": {"Al104": "F113 1.76, F116 1.76, F120 1.76, O79 1.92, O74 1.92, O73 1.92"}, "bonds_that_tie_it_to_the_surface_Å": {"Al104": [1.76, 1.76, 1.76, 1.92, 1.92, 1.92]}, "bader_charges_e": {"Al104": 2.62}, "gap_eV": {"r²SCAN+rVV10": 7.71, "HSE06-D3(BJ)": 8.7}, "band_edges_from_the_vacuum_eV": {"r²SCAN+rVV10": {"highest_filled": -9.32, "lowest_empty": -1.61}, "HSE06-D3(BJ)": {"highest_filled": -10.19, "lowest_empty": -1.5}}, "dipole_e_Å": -0.04, "positions_Å": "O73 1.11 0.96 10.24; O74 0.28 -1.44 10.24; O79 -1.39 0.48 10.24; Al104 0.00 0.00 11.48; F113 1.52 -0.31 12.31; F116 -1.03 -1.15 12.31; F120 -0.49 1.47 12.31"}, {"state": "the surface with 1 CH₃COO on its Al atom and 1 F fewer", "formula": "Al₄₂C₂H₃O₄₄F₄₁", "other_starts_relaxed_by_dft_lie_higher_by_eV": [0.0, 0.03], "bonded_neighbours_Å": {"Al104": "F119 1.76, F113 1.76, O126 1.83, O73 1.94, O74 1.94, O79 1.95"}, "bonds_that_tie_it_to_the_surface_Å": {"Al104": [1.76, 1.76, 1.94, 1.94, 1.95]}, "ligands'_bonds_to_metal_atoms_Å": ["CH₃COO: O126–Al96 1.91, O126–Al104 1.83"], "rise_from_its_starting_place_Å": 0.05, "bader_charges_e": {"Al104": 2.61, "O126": -1.43, "O129": -1.2, "sum over the ligands": -0.84}, "gap_eV": {"r²SCAN+rVV10": 5.91, "HSE06-D3(BJ)": 7.16}, "dipole_e_Å": 0.1}, {"state": "the surface with 2 CH₃COO on its Al atom and 2 F fewer", "formula": "Al₄₂C₄H₆O₄₆F₄₀", "other_starts_relaxed_by_dft_lie_higher_by_eV": [0.1, 0.13, 0.19, 0.32], "bonded_neighbours_Å": {"Al104": "F112 1.71, F118 1.75, F120 1.76, O132 1.87, O125 1.88"}, "bonds_that_tie_it_to_the_surface_Å": {"Al104": [1.71, 1.75, 1.76]}, "ligands'_bonds_to_metal_atoms_Å": ["CH₃COO: O125–Al104 1.88, O128–Al95 2.08, O128–Al99 1.92", "CH₃COO: O132–Al104 1.87, O135–Al96 2.11, O135–Al105 1.91"], "rise_from_its_starting_place_Å": 1.53, "bader_charges_e": {"Al104": 2.64, "O125": -1.33, "O128": -1.41, "O132": -1.34, "O135": -1.4, "sum over the ligands": -1.7}, "gap_eV": {"r²SCAN+rVV10": 4.41, "HSE06-D3(BJ)": 5.76}, "band_edges_from_the_vacuum_eV": {"r²SCAN+rVV10": {"highest_filled": -6.61, "lowest_empty": -2.2}, "HSE06-D3(BJ)": {"highest_filled": -7.53, "lowest_empty": -1.76}}, "dipole_e_Å": 1.46, "positions_Å": "Al95 2.63 0.46 11.00; Al96 -0.90 -2.44 11.06; Al99 3.59 3.11 11.46; Al104 0.23 -0.12 13.01; Al105 0.90 -4.66 11.47; F112 1.62 -0.56 12.13; F118 -0.50 1.36 12.44; F120 -1.09 -1.05 12.30; O125 1.27 0.99 14.11; C126 2.11 1.84 13.71; C127 2.69 2.79 14.69; O128 2.47 1.92 12.47; H129 2.45 2.48 15.70; H130 3.76 2.88 14.54; H131 2.25 3.78 14.50; O132 0.45 -1.59 14.15; C133 0.61 -2.77 13.75; C134 0.96 -3.80 14.77; O135 0.46 -3.12 12.52; H136 0.09 -3.91 15.43; H137 1.21 -4.76 14.33; H138 1.78 -3.43 15.38"}, {"state": "CH₃COOH", "formula": "C₂H₄O₂", "bonded_neighbours_Å": {"H1": "O2 0.97"}, "bader_charges_e": {"H1": 0.59, "O5": -1.23}}, {"state": "HF", "formula": "HF", "bonded_neighbours_Å": {"H1": "F2 0.92"}, "bader_charges_e": {"H1": 0.72, "F2": -0.72}}, {"state": "the surface without its Al atom and 3 F", "formula": "Al₄₁O₄₂F₃₉", "bonded_neighbours_Å": {"O74": "Al96 1.75, Al70 1.79, Al62 1.88", "O79": "Al92 1.75, Al69 1.79, Al62 1.88", "O73": "Al95 1.75, Al67 1.79, Al62 1.88", "Al96": "O74 1.75, O78 1.82, O83 1.86, F112 1.85, F118 1.86", "Al92": "O79 1.75, O76 1.82, O82 1.86, F106 1.85, F116 1.86", "Al95": "O73 1.75, O81 1.82, O88 1.86, F115 1.85, F111 1.86", "F116": "Al103 1.78, Al92 1.86", "F111": "Al99 1.78, Al95 1.86"}, "gap_eV": {"r²SCAN+rVV10": 6.72, "HSE06-D3(BJ)": 7.78}, "dipole_e_Å": 0.28, "positions_Å": "O73 7.45 11.89 10.23; O74 6.58 9.39 10.23; O79 4.84 11.39 10.23; Al92 4.46 12.93 10.98; Al95 8.96 11.46 10.98; Al96 5.44 8.29 10.98; F111 8.82 12.80 12.26; F116 3.37 12.13 12.26"}, {"state": "AlF(CH₃COO)₂", "formula": "AlC₄H₆O₄F", "bonded_neighbours_Å": {"Al1": "F2 1.65, O3 1.87, O10 1.87, O6 1.94, O13 1.94, C4 2.24, C11 2.24"}, "bader_charges_e": {"Al1": 2.59, "F2": -0.88, "O3": -1.34, "O6": -1.32, "O10": -1.34, "O13": -1.32}, "homo_lumo_gap_eV": {"r²SCAN+rVV10": 6.3, "HSE06-D3(BJ)": 7.67}, "positions_Å": "Al1 7.34 10.38 9.18; F2 6.38 10.17 10.50; O3 7.25 12.00 8.25; C4 8.23 12.43 8.95; C5 8.74 13.82 8.79; O6 8.70 11.62 9.80; H7 8.88 14.03 7.73; H8 7.98 14.51 9.16; H9 9.66 13.95 9.34; O10 8.49 9.00 8.66; C11 7.58 8.58 7.86; C12 7.78 7.36 7.04; O13 6.52 9.27 7.83; H14 8.75 7.41 6.54; H15 7.81 6.50 7.71; H16 6.98 7.24 6.32"}, {"state": "AlF₃", "formula": "AlF₃", "bonded_neighbours_Å": {"Al1": "F4 1.63, F3 1.63, F2 1.63"}, "bader_charges_e": {"Al1": 2.6, "F4": -0.87}}]}, "run_times": ["r²SCAN+rVV10 relaxation in our DFT code, with the learned potential PET-MAD choosing the steps, 11 runs (122 to 138 atoms): 31 to 126 s each on 16 vCPUs (AMD EPYC, AMD EPYC 9755, Intel Xeon).", "r²SCAN+rVV10 single point in our DFT code, with a search for lower electronic states, 11 runs (122 to 138 atoms): 44 to 232 s each on 16 vCPUs (AMD EPYC, AMD EPYC 9755, Intel Xeon, Intel Xeon 6975P-C).", "search for low forms with the learned potential PET-MAD and D3(BJ), 7 runs (122 to 138 atoms): 1,379 to 4,270 s each on 16 vCPUs (AMD EPYC, Intel Xeon).", "search for low forms with the learned potential PET-MAD and D3(BJ) (126 atoms): 1,660 s on 32 vCPUs (Intel Xeon).", "rev-vdW-DF2 single point in our DFT code, with a search for lower electronic states, 5 runs (122 to 138 atoms): 33 to 85 s each on 16 vCPUs (AMD EPYC, AMD EPYC 9755, Intel Xeon).", "RPBE single point in our DFT code, with a search for lower electronic states, 5 runs (122 to 138 atoms): 27 to 54 s each on 16 vCPUs (AMD EPYC, AMD EPYC 9755).", "HSE06-D3(BJ) single point in our DFT code, with a search for lower electronic states, 3 runs (122 to 126 atoms): 11 to 13 s each on one H200.", "ωB97M-V single point in our DFT code, with a search for lower electronic states, 3 runs (122 to 126 atoms): 25 to 26 s each on one H200.", "HSE06-D3(BJ) single point in our DFT code, with a search for lower electronic states, 2 runs (132 to 138 atoms): 15 s each on one H100.", "ωB97M-V single point in our DFT code, with a search for lower electronic states, 2 runs (132 to 138 atoms): 26 to 27 s each on one H100.", "search for a molecule's low forms with the learned potential OrbMol-v2, 4 runs (2 to 16 atoms): 14 to 62 s each on 8 vCPUs (AMD EPYC, Intel Xeon).", "r²SCAN+rVV10 relaxation of a molecule in our DFT code, with the learned potential OrbMol-v2 choosing the steps, 4 runs (2 to 16 atoms): 12 to 44 s each on 16 vCPUs (AMD EPYC).", "r²SCAN+rVV10 single point of a molecule in our DFT code, with a search for lower electronic states, 3 runs (2 to 8 atoms): 29 to 40 s each on 8 vCPUs (AMD EPYC).", "rev-vdW-DF2 single point of a molecule in our DFT code, with a search for lower electronic states, 3 runs (2 to 8 atoms): 18 to 25 s each on 8 vCPUs (AMD EPYC).", "RPBE single point of a molecule in our DFT code, with a search for lower electronic states, 3 runs (2 to 8 atoms): 9 to 12 s each on 8 vCPUs (AMD EPYC).", "HSE06-D3(BJ) single point of a molecule in our DFT code, with a search for lower electronic states, 3 runs (2 to 8 atoms): 19 to 28 s each on 8 vCPUs (AMD EPYC).", "ωB97M-V single point of a molecule in our DFT code, with a search for lower electronic states, 3 runs (2 to 8 atoms): 63 to 117 s each on 8 vCPUs (AMD EPYC).", "r²SCAN+rVV10 single point of a molecule in our DFT code, with a search for lower electronic states (16 atoms): 50 s on 16 vCPUs (AMD EPYC).", "rev-vdW-DF2 single point of a molecule in our DFT code, with a search for lower electronic states (16 atoms): 27 s on 16 vCPUs (AMD EPYC).", "RPBE single point of a molecule in our DFT code, with a search for lower electronic states (16 atoms): 59 s on 16 vCPUs (Intel Xeon).", "HSE06-D3(BJ) single point of a molecule in our DFT code, with a search for lower electronic states (16 atoms): 65 s on 16 vCPUs (Intel Xeon).", "ωB97M-V single point of a molecule in our DFT code, with a search for lower electronic states (16 atoms): 95 s on 16 vCPUs (AMD EPYC)."]}